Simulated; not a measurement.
{"formula": "Au2In2Se3S", "space_group": "C2", "property": "piezoelectric response", "method": {"name": "r²SCAN+rVV10, from the Berry phases and stresses of strained cells, the Born charges and the vibrations at Γ, at 0 K, with the response to a field in r²SCAN", "program": "dft", "known_error": "In our tests of r²SCAN on three crystals like wurtzite, d₃₃ was 2 to 20% from the measured one, and a soft crystal's coefficients, or those whose electrons' and atoms' parts largely cancel, can be much further off."}, "notes": ["The coefficients are the independent ones of one domain, in Voigt's notation, with x along a and y in the plane of a and b. e is for a held strain, and d for a free crystal. Both change sign in the inverted crystal.", "The values leave out spin–orbit coupling.", "The remaining notes are on the crystal's structure and ground state.", "The gap in r²SCAN+rVV10 is typically 20 to 30% too narrow, by our tests.", "With spin–orbit coupling a gap in r²SCAN+rVV10 is usually too narrow, so it needn't be nearer the real one than the gap without."], "caution": "The crystal's structure or ground state is in some doubt; see the notes after the results.", "structure": {"cell": {"a": 12.524, "b": 6.088, "c": 6.197, "beta": 118.8}, "sites": [["Au", "4c", 0.1295, 0, 0.6977], ["In", "4c", 0.1294, 0.489, 0.3454], ["Se", "2a", 0, 0.2223, 0], ["Se", "4c", 0.269, 0.3067, 0.778], ["S", "2b", 0, 0.7012, 0.5]], "relaxed_in": "r²SCAN+rVV10", "starting_structure": "a calculated one from the Open Quantum Materials Database"}, "values": {"largest_longitudinal_e_C_per_m2": 0.21, "largest_longitudinal_d_pC_per_N": 8.0, "largest_shear_d_pC_per_N": 15.2, "size_of_hydrostatic_d_pC_per_N": 1.1, "largest_longitudinal_g_mV_m_per_N": 81.9, "largest_thickness_coupling_k2_percent": 0.9, "largest_shear_thickness_coupling_k2_percent": 2.8, "largest_clamped_film_e31f_C_per_m2": 0.28, "largest_harvesting_figure_GPa": 0.7, "e_C_per_m2": {"e14": 0.11, "e16": 0.18, "e21": 0.03, "e22": -0.04, "e23": -0.15, "e25": 0.03, "e34": -0.18, "e36": -0.02}, "d_pC_per_N": {"d14": 4.2, "d16": 5.8, "d21": 4.4, "d22": -2.7, "d23": -2.9, "d25": 6.9, "d34": -14.4, "d36": 4.0}, "elastic_constants_GPa": {"C11": 37.4, "C12": 29.1, "C13": 16.3, "C22": 51.5, "C23": 27.0, "C33": 57.7, "C44": 14.8, "C55": 8.3, "C66": 25.6, "C15": -1.1, "C25": 6.9, "C35": 2.1, "C46": 8.6}}, "ground_state": {"method": "r²SCAN+rVV10", "program": "dft", "energy_above_hull_meV_per_atom": 67, "magnetic_order": "none"}, "notes_on_the_results": {"notes": ["The longitudinal e is largest in size along (x, y, z) = (−0.10, 0.60, 0.79), at −0.21 C/m². Of that, +0.31 comes from the electrons with the atoms held, and −0.52 from the atoms' shifts.", "A plate's most nearly longitudinal thickness vibration has a coupling k² of up to 0.9%, with the plate's normal along (x, y, z) = (−0.21, 0.62, 0.75). Along it, the static permittivity with the cell held is 10.8, and the stiffness against stretching is 49 GPa. A shear thickness vibration's k² is up to 2.8%, with the normal along (x, y, z) = (−0.20, 0.00, 0.98). Its motion is along (x, y, z) = (0.00, 1.00, 0.00), with an e of 0.18 C/m² in size and a stiffness at zero field of 11.8 GPa. The static permittivity along that normal is 10.9.", "In a film that its substrate holds in the plane, the transverse coefficient e₃₁,f, which is the charge on its faces for a stretch in the plane, is up to 0.28 C/m² in size, with the film's normal along (x, y, z) = (−0.61, 0.18, 0.77). With that normal, e₃₁,f is +0.28 C/m² for a stretch along (x, y, z) = (−0.47, 0.70, −0.54), against −0.19 for one across that. Of the +0.28, −0.19 comes from the electrons with the atoms held, and +0.47 from the atoms' shifts, to which the vibration at 223 cm⁻¹ (54% Se, 27% In and 18% S, by kinetic energy) gives +0.26. The harvesting figure e₃₁,f²/ε is up to 0.70 GPa, with the normal along (x, y, z) = (−0.57, 0.23, 0.79), where the film's relative permittivity is 13.0.", "In size, the largest longitudinal d is 8.0 pC/N, along (x, y, z) = (−0.19, 0.62, 0.76). The largest voltage coefficient g of a plate with electrodes on its faces, which is d over the free crystal's permittivity, both along its normal, is 81.9 mV m/N, along (x, y, z) = (−0.15, 0.63, 0.76). The largest shear coefficient of any cut is 15.2 pC/N in size, with the field along (x, y, z) = (−0.19, 0.00, 0.98), and the shear in a plane that contains the field. The hydrostatic coefficient, which is the polarisation that an equal pressure on all sides gives, is 1.1 pC/N in size. For a field along the polar axis, in whichever sense gives the larger result, the least of the three principal strain coefficients is −4.2 pC/N.", "The remaining notes are on the crystal's structure and ground state.", "The crystal's relaxation moved far from the starting structure."]}, "run_times": {"this_property": ["r²SCAN+rVV10 finite-difference Γ-point phonons with their ground state (8 atoms, 72 k-points): 43 s on 16 vCPUs (AMD EPYC).", "r²SCAN DFPT permittivity and Born charges with their ground state (8 atoms, 72 k-points, further k-points of its own for the field's response): 70 s on 16 vCPUs (Intel Xeon).", "r²SCAN+rVV10 single point with Berry-phase polarisation, 5 runs (8 atoms, 6×6×6 k-mesh): 57 to 61 s each on 4 vCPUs (Intel Xeon), summing to 5.0 min.", "r²SCAN+rVV10 single point with Berry-phase polarisation, 4 runs (8 atoms, 6×6×6 k-mesh): 16 to 24 s each on 16 vCPUs (Intel Xeon), summing to 80 s.", "Together these used 71 vCPU-minutes."]}}